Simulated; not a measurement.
{"film": "borophosphosilicate glass with three B and two P to 14 Si", "gas": "HCl", "method": "Plane-wave PAW DFT in VASP 6.6.1, at Γ, in fixed periodic cells with one neutral molecule or atom of the gas. The learned potential PET-MAD-S 1.6, with D3, proposed the sites and paths, and chose the optimiser's steps. Any structure here was then relaxed on r²SCAN+rVV10's own forces, with a cutoff of 400 eV and VASP's standard PAW datasets for most non-metals. Those settings also gave the vibrations, and leave multiple bonds such as N₂'s about 1% too long. Energies are single points at those structures, with more accurate datasets and a cutoff of 600 eV, in r²SCAN+rVV10, rev-vdW-DF2, PBE0-D3(BJ) and r²SCAN. The last lacks long-range dispersion, and any of them may prefer another site or path than the first's. Spin is assumed to be absent. Energies have no zero-point or thermal term, unless they say so.", "cells": "The film is modelled by 5 periodic cells, with no surface, which were chosen from 12 for a low energy and a wide gap. Each was built from chosen groups, with no dangling bond, by Wooten, Winer and Weaire's bond switching on our own rough springs, at a chosen 2.18 g/cm³, so its chemistry is assumed, and a deposited film has more defects. The learned potential PET-MAD-S 1.6 then relaxed each, with or without a brief anneal, and kept whichever of 40 or more local disturbances lowered it, and r²SCAN+rVV10 relaxed it to zero stress. This case tried 5 of them, with their atoms relaxed again in VASP.", "check_against_measurements": "This case has no verdict of its own. r²SCAN+rVV10's medians, with zero-point energy, were compared with measurements by marks that were set beforehand. Plain, melt-quenched amorphous SiO₂ passes, against silica glass. For He, Ne, H₂, O₂, Ar and N₂ the barriers to diffusion are off by 0.11 eV (14%) on average, and the permeabilities, at 200 to 1,000 °C, by a factor of 5. With Kr too, the permeabilities' activation energies are off by 0.16 eV (19%). Ar's barriers are too high, and O₂'s and N₂'s too low. SiO₂ of ordinary density that was built by bond switching is too open: its permeabilities are about 30 times too high, and their activation energies just miss their mark of 25%. A looser set of four barriers to diffusion, whose real films may differ from these cells, is off by 44%, and misses its mark of 35%. He's in amorphous ZrSiO₄ is within 1%, and water's is too low by under 10% in SiO₂ and by about a quarter in porous SiCOH, but H₂'s in hydrogenated carbon is six times too high. Against membranes that probably have pores or defects, with no mark, the activation energies of He and H₂ in SiC:H are six to eight times too high, and in the most methylated SiCOH, He's is about 20% too high and CO₂'s a third of the measured one. So a deposited film may pass a gas far more easily than these cells do.", "known_errors": "These are of the barrier to permeation in r²SCAN+rVV10, with percentages of the values' mean size. A case's cells scatter by 0.42 eV (37%) on average, as a standard deviation, so a median of five is itself rough. In cells of 22 films, nearly all of light elements, eight k-points or single points in a second code (our DFT code) each moved it by under 0.01 eV (under 1%) on average. Relaxing at the final settings moved it by 0.02 eV (1%), mostly through one cell that fell by a fifth. In the learned potential, eight copies of the cell with one molecule lowered it by 0.04 eV (3%) on average, and by up to 0.12 eV, in the 20 that converged. A harder search from another seed gave the same value, to 0.03 eV, in 24 of 28 cells, a lower one in two, a higher one in one, and no path in one. ", "film_alone": {"atoms_in_a_cell": {"Si": 28, "B": 6, "P": 4, "O": 75}, "density_g_per_cm3": 2.26, "median_gap_at_Γ_eV": {"r²SCAN+rVV10": 5.76, "rev-vdW-DF2": 5.02, "PBE0-D3(BJ)": 7.77, "r²SCAN": 5.89}}, "definitions": "A cell's path is the lowest that was found on which the gas can go on without end, in any one direction, through the periodic film. A window is a narrow place between two voids, and a top is a maximum of the energy along a path. The barrier to permeation is the highest top's energy minus the free gas's, and is negative where the whole path lies below that. The barrier to diffusion is that top's energy minus the cell's lowest site's, for a gas that has come to equilibrium among the sites. The gas has to stay whole, with no new covalent bond, though it may bind to a metal's ion, and H₂O, NH₃, HF and H₂ to any cation. Nothing here includes pinholes, cracks, grain boundaries, pores wider than a cell or transport after a reaction, any of which can carry far more in a real film. The potential searched the windows, dropping any hop in which the gas reacts, and it alone shows that a path joins up. DFT converged those of its tops that could be the highest, and their rivals, and then relaxed to both sides of the highest. A ring is a loop of the film's bonds at that top. The gas is followed in straight lines from the top to the minima on both sides, and may cross the smallest ring well before or after the top, which counts only if that ring is still whole. A larger ring is also named if one was found around the gas at the top. A top's lowest vibration is taken for the one along the path, and is left out. The gas's vibrations are harmonic, with the film held. One whose force constant is negative or under 0.05 eV/Å² is listed as soft, and is raised to that wherever it's used. The film's strain energy is that of its atoms as they stand, with the gas taken away, minus the relaxed film's. Two of the film's atoms count as bonded up to 0.33 Å beyond their covalent radii's sum, but not a metal to a metal, Si or Ge, nor two cations that only share an edge. A bond is listed as broken or made only if their distance also changes by more than 0.5 Å.", "cells_with_a_value": 5, "doubts": ["Some of these results are doubtful; see the notes after them."], "median_barrier_to_permeation_eV": {"r²SCAN+rVV10": 0.94, "rev-vdW-DF2": 0.99, "PBE0-D3(BJ)": 1.02, "r²SCAN": 1.23}, "methods_with_dispersion_agree_on_that": {"on_the_sign": true, "spread_eV": 0.08, "as_a_percent_of_r²SCAN+rVV10's": 9}, "median_barrier_to_diffusion_eV": {"r²SCAN+rVV10": 1.47, "rev-vdW-DF2": 1.46, "PBE0-D3(BJ)": 1.53, "r²SCAN": 1.53}, "r²SCAN+rVV10's_medians_with_the_gas's_zero-point_energy_eV": {"permeation": 1.01, "diffusion": 1.49}, "rough_permeability": {"about": "By transition-state theory at each cell's highest top alone: (kT/h) × (q_top/q_gas) × exp(−E/kT) × L²/(3V) ÷ RT. E is the barrier to permeation with no zero-point energy, L the path's repeat and V the cell's volume. q_top is the partition function of the gas's vibrations there, less the lowest, and q_gas the free ideal gas's in a unit volume, both from the bottoms of their wells. Every method takes r²SCAN+rVV10's vibrations. For a dilute gas, the flux through a film is this times the difference in pressure, divided by the thickness. It leaves out other paths and tops, tunnelling, the film's own motion and any change in the film on heating. It's therefore uncertain by a power of ten at best, and by many where the barrier is high, the film is cold or the cells differ. At 25 °C the median cell's lowest site would be half full at about 1e4 Pa, above which the gas isn't dilute and this may not hold.", "median_log10_of_mol_per_m_s_Pa": {"25 °C": {"r²SCAN+rVV10": -32.2, "rev-vdW-DF2": -33.1, "PBE0-D3(BJ)": -33.6, "r²SCAN": -37.2}, "200 °C": {"r²SCAN+rVV10": -26.1, "rev-vdW-DF2": -26.6, "PBE0-D3(BJ)": -27.0, "r²SCAN": -29.2}, "400 °C": {"r²SCAN+rVV10": -22.9, "rev-vdW-DF2": -23.2, "PBE0-D3(BJ)": -23.5, "r²SCAN": -25.1}, "900 °C": {"r²SCAN+rVV10": -19.6, "rev-vdW-DF2": -19.8, "PBE0-D3(BJ)": -20.0, "r²SCAN": -20.9}}, "r²SCAN+rVV10's_in_each_cell": {"25 °C": [-32.2, -45.9, -37.0, -32.1, -24.8], "200 °C": [-26.1, -34.6, -28.8, -25.9, -21.1], "400 °C": [-22.9, -28.8, -24.6, -22.7, -19.2], "900 °C": [-19.6, -22.9, -20.2, -19.4, -17.2]}}, "by_cell": {"cell 1": {"search": "The potential tried 72 windows and relaxed 30 hops among 55 sites, in 26,402 force calls. The path repeats after 16.4 Å. DFT was run at 1 of its 8 tops, and at 0 of rival paths.", "highest_top": {"energy_above_the_free_gas_eV": {"r²SCAN+rVV10": 0.94, "rev-vdW-DF2": 0.98, "PBE0-D3(BJ)": 1.02, "r²SCAN": 1.23}, "r²SCAN+rVV10": {"it_is": "a converged saddle", "zero-point_energy_above_the_free_gas's_eV": 0.08, "gas's_wavenumbers_per_cm": [210, 260, 690, 750, 2280], "gas's_bonds_Å": [1.331], "nearest_contacts_Å": "H···O 1.82, H···O 2.44, H···O 2.58, Cl···B 2.60, Cl···O 2.69, H···P 2.78", "gas's_Bader_charge": 0.01, "from_its_centre_to_the_untouched_film's_nearest_atom_Å": 2.17, "film's_largest_move_Å": "O 0.81", "film's_strain_energy_eV": 0.8, "film's_bonds_changed": "none", "gas's_atoms_from_its_centre_Å": "Cl 0.00 -0.02 -0.03; H -0.14 0.64 1.11", "film's_atoms_within_4_Å_of_that_centre": "B -2.59 -0.08 0.14; O 2.16 -0.90 1.30; O -0.20 2.38 -1.47; O -2.38 -0.26 1.48; O -2.56 1.16 -0.47; O -0.21 -1.58 2.42; O 2.46 -1.26 -1.10; Si -1.64 2.46 -0.72; O -0.73 1.59 2.55; O 1.53 0.74 -2.60; Si 1.86 -0.82 -2.55; O -3.02 -1.16 -0.60; O 0.51 -1.65 -2.82; Si 1.37 -1.85 2.38; Si -1.82 -1.48 2.37; P 3.25 -1.10 0.22; Si 0.73 2.12 -2.76; O -1.40 3.19 0.74; P -1.54 2.77 2.23; O 3.93 0.32 0.13"}}, "barrier_to_diffusion_eV": {"r²SCAN+rVV10": 1.47, "rev-vdW-DF2": 1.46, "PBE0-D3(BJ)": 1.53, "r²SCAN": 1.5}, "the_step_across_that_top_in_r²SCAN+rVV10": {"gas's_move_Å": 4.4, "film's_largest_move_Å": 0.6, "smallest_ring_found_that_the_gas_passes_through": "Si₅BPO₇", "top_above_the_minima_on_its_two_sides,_at_the_relaxations'_settings_eV": [1.21, 0.55]}}, "cell 2": {"search": "The potential tried 74 windows and relaxed 79 hops among 67 sites, in 59,210 force calls. The path repeats after 11.7 Å. DFT was run at 1 of its 5 tops, and at 15 of rival paths.", "highest_top": {"energy_above_the_free_gas_eV": {"r²SCAN+rVV10": 1.76, "rev-vdW-DF2": 1.77, "PBE0-D3(BJ)": 1.86, "r²SCAN": 2.07}, "r²SCAN+rVV10": {"it_is": "a converged saddle", "zero-point_energy_above_the_free_gas's_eV": 0.06, "gas's_wavenumbers_per_cm": [140, 260, 290, 550, 2690], "gas's_bonds_Å": [1.298], "nearest_contacts_Å": "H···O 1.97, Cl···O 2.65, H···O 2.67, Cl···Si 2.67, H···Si 2.70, Cl···O 2.76", "gas's_Bader_charge": 0.02, "from_its_centre_to_the_untouched_film's_nearest_atom_Å": 1.49, "film's_largest_move_Å": "O 1.30", "film's_strain_energy_eV": 1.47, "film's_bonds_changed": "none", "gas's_atoms_from_its_centre_Å": "Cl -0.01 0.03 -0.01; H 0.41 -1.10 0.47", "film's_atoms_within_4_Å_of_that_centre": "O 2.18 0.73 1.31; Si -2.03 -0.77 -1.57; O -2.74 -0.31 -0.18; O -1.08 -2.10 -1.51; B -2.58 0.14 1.11; O -1.35 0.37 -2.48; O 2.39 1.16 -1.33; Si 2.37 1.83 0.14; O 1.63 -1.94 1.77; O -2.16 -0.68 2.13; Si 2.63 -0.68 1.94; O 1.40 3.09 0.11; O -0.92 3.17 1.15; O -2.91 1.42 1.47; O 0.56 2.04 -3.10; Si -0.98 1.61 -3.42; Si 2.11 1.79 -2.79; O -0.02 -3.79 1.09; Si 0.07 3.99 0.13"}}, "barrier_to_diffusion_eV": {"r²SCAN+rVV10": 2.34, "rev-vdW-DF2": 2.27, "PBE0-D3(BJ)": 2.41, "r²SCAN": 2.4}}, "cell 3": {"search": "The potential tried 72 windows and relaxed 34 hops among 67 sites, in 29,895 force calls. The path repeats after 16.3 Å. DFT was run at 3 of its 12 tops, and at 0 of rival paths.", "highest_top": {"energy_above_the_free_gas_eV": {"r²SCAN+rVV10": 1.25, "rev-vdW-DF2": 1.36, "PBE0-D3(BJ)": 1.3, "r²SCAN": 1.55}, "r²SCAN+rVV10": {"it_is": "a converged saddle", "zero-point_energy_above_the_free_gas's_eV": 0.07, "gas's_wavenumbers_per_cm": [110, 210, 350, 490, 2850], "gas's_bonds_Å": [1.284], "nearest_contacts_Å": "H···O 2.19, H···O 2.20, H···B 2.70, H···Si 2.74, Cl···O 2.78, H···O 2.84", "gas's_Bader_charge": 0.01, "from_its_centre_to_the_untouched_film's_nearest_atom_Å": 1.31, "film's_largest_move_Å": "O 1.77", "film's_strain_energy_eV": 1.2, "film's_bonds_changed": "none", "gas's_atoms_from_its_centre_Å": "Cl -0.02 -0.03 0.01; H 0.65 1.04 -0.22", "film's_atoms_within_4_Å_of_that_centre": "O 2.36 0.43 -1.44; O -1.79 -2.15 0.36; O -2.78 0.26 0.67; B 1.63 -0.30 -2.35; O 2.86 -0.69 1.06; O -0.48 2.35 2.03; P -2.87 -1.16 0.95; O -1.92 2.68 -0.17; O 0.64 3.24 -0.20; O 1.62 -1.66 -2.38; Si -0.71 3.22 0.71; O 0.92 0.41 -3.24; Si 3.42 0.03 -0.28; O -0.33 -2.17 3.07; B -0.15 1.94 3.27; O 1.01 1.25 3.47; B 1.02 -2.03 3.20"}}, "barrier_to_diffusion_eV": {"r²SCAN+rVV10": 1.71, "rev-vdW-DF2": 1.72, "PBE0-D3(BJ)": 1.7, "r²SCAN": 1.7}, "the_step_across_that_top_in_r²SCAN+rVV10": {"gas's_move_Å": 3.5, "film's_largest_move_Å": 1.1, "smallest_ring_found_that_the_gas_passes_through": "Si₈B₂PO₁₁", "top_above_the_minima_on_its_two_sides,_at_the_relaxations'_settings_eV": [0.72, 0.2]}}, "cell 4": {"search": "The potential tried 71 windows and relaxed 15 hops among 58 sites, in 17,479 force calls. The path repeats after 12.0 Å. DFT was run at 1 of its 4 tops, and at 2 of rival paths.", "highest_top": {"energy_above_the_free_gas_eV": {"r²SCAN+rVV10": 0.93, "rev-vdW-DF2": 0.99, "PBE0-D3(BJ)": 1.02, "r²SCAN": 1.23}, "r²SCAN+rVV10": {"it_is": "a converged saddle", "zero-point_energy_above_the_free_gas's_eV": 0.07, "gas's_wavenumbers_per_cm": [180, 250, 340, 430, 2830], "gas's_bonds_Å": [1.287], "nearest_contacts_Å": "H···O 2.19, H···O 2.43, Cl···B 2.59, H···Si 2.75, Cl···O 2.80, Cl···O 2.81", "gas's_Bader_charge": 0.03, "from_its_centre_to_the_untouched_film's_nearest_atom_Å": 2.22, "film's_largest_move_Å": "O 0.57", "film's_strain_energy_eV": 0.54, "film's_bonds_changed": "none", "gas's_atoms_from_its_centre_Å": "Cl 0.01 -0.03 0.00; H -0.46 1.17 0.00", "film's_atoms_within_4_Å_of_that_centre": "B -0.83 0.06 2.45; O -0.25 1.33 2.42; O 2.61 0.58 -0.87; O 1.22 -0.89 -2.39; O -1.45 -1.35 -2.06; O -2.12 -0.10 2.01; Si -0.29 -0.63 -2.94; O 2.19 1.78 1.38; O -0.15 -0.98 3.01; O -3.13 0.00 -0.53; O -0.54 0.98 -3.00; O -2.27 2.14 0.75; Si -3.01 0.71 0.91; P 2.69 -0.38 -2.10; Si 1.22 1.95 2.64; Si -3.03 -1.04 -1.77; Si 3.28 1.62 0.18"}}, "barrier_to_diffusion_eV": {"r²SCAN+rVV10": 1.47, "rev-vdW-DF2": 1.43, "PBE0-D3(BJ)": 1.53, "r²SCAN": 1.53}, "the_step_across_that_top_in_r²SCAN+rVV10": {"gas's_move_Å": 6.7, "film's_largest_move_Å": 0.3, "smallest_ring_found_that_the_gas_passes_through": "Si₅BPO₇", "top_above_the_minima_on_its_two_sides,_at_the_relaxations'_settings_eV": [1.46, 1.2]}}, "cell 5": {"search": "The potential tried 71 windows and relaxed 24 hops among 43 sites, in 21,416 force calls. The path repeats after 16.9 Å. DFT was run at 3 of its 9 tops, and at 3 of rival paths.", "highest_top": {"energy_above_the_free_gas_eV": {"r²SCAN+rVV10": 0.53, "rev-vdW-DF2": 0.58, "PBE0-D3(BJ)": 0.61, "r²SCAN": 0.82}, "r²SCAN+rVV10": {"it_is": "the highest of a few structures that were relaxed across the path, as no saddle converged near the proposed one", "zero-point_energy_above_the_free_gas's_eV": 0.06, "gas's_wavenumbers_per_cm": [150, 220, 280, 510, 2770], "gas's_bonds_Å": [1.29], "nearest_contacts_Å": "H···O 1.95, H···O 2.36, Cl···B 2.64, H···Si 2.66, H···O 2.78, Cl···O 2.87", "gas's_Bader_charge": 0.01, "from_its_centre_to_the_untouched_film's_nearest_atom_Å": 2.1, "film's_largest_move_Å": "O 0.88", "film's_strain_energy_eV": 0.49, "film's_bonds_changed": "none", "gas's_atoms_from_its_centre_Å": "Cl 0.00 0.00 0.04; H -0.16 -0.14 -1.24", "film's_atoms_within_4_Å_of_that_centre": "B -1.08 -0.79 2.30; O 1.95 0.75 -1.83; O -0.39 0.26 2.87; O -2.32 -0.60 1.77; O 1.23 2.74 -0.29; Si 2.44 1.73 -0.63; O -0.90 -1.18 -2.70; O -2.82 -0.88 -0.90; O 2.89 0.93 0.68; O -0.50 -2.02 2.37; O -1.31 -2.94 -0.74; Si -2.03 -1.94 -1.82; Si -3.40 -0.85 0.61; B 2.97 0.86 2.01; Si 2.67 -0.15 -2.93; Si -0.84 1.66 3.53"}}, "barrier_to_diffusion_eV": {"r²SCAN+rVV10": 1.13, "rev-vdW-DF2": 1.08, "PBE0-D3(BJ)": 1.14, "r²SCAN": 1.15}, "the_step_across_that_top_in_r²SCAN+rVV10": {"gas's_move_Å": 6.1, "film's_largest_move_Å": 0.4, "smallest_ring_found_that_the_gas_passes_through": "Si₇B₂O₉", "top_above_the_minima_on_its_two_sides,_at_the_relaxations'_settings_eV": [0.66, 0.94]}}}, "notes_on_the_results": {"doubts": ["The gas broke up or bonded to the film in 103 of the learned potential's 1196 relaxations to a site. Those runs are left out. Many starts force it into tight places, so that share isn't a likelihood. Such a reaction could hold it more tightly, or carry it through in another form. A path also has to go round any hop in which it reacts, which can make the barrier far higher.", "In r²SCAN+rVV10 the gas reacts with the film on its way down from cell 2's highest top. That top is still counted, but the gas wouldn't stay whole on that path."]}, "run_times": ["r²SCAN+rVV10 relaxation and vibrations of the free gas, in VASP (2 atoms): 303 s on 16 vCPUs (Intel Xeon).", "single points in r²SCAN+rVV10, then rev-vdW-DF2, then r²SCAN, then PBE0-D3(BJ), in VASP, 16 runs (2 to 115 atoms): 176 to 2,364 s each on 16 vCPUs (AMD EPYC, Intel Xeon).", "r²SCAN+rVV10 relaxation of the film alone, in VASP, 11 runs (113 atoms): 270 to 4,188 s each on 16 vCPUs (AMD EPYC, Intel Xeon).", "the search for sites and paths with the learned potential PET-MAD-S 1.6, 5 runs (115 atoms): 2,712 to 8,827 s each on 16 vCPUs (AMD EPYC).", "r²SCAN+rVV10 relaxation of the gas at a site, in VASP, 17 runs (115 atoms): 192 to 507 s each on 16 vCPUs (AMD EPYC, Intel Xeon).", "r²SCAN+rVV10 search for the saddle at a top, in VASP, 29 runs (115 atoms): 292 to 1,097 s each on 16 vCPUs (AMD EPYC, Intel Xeon).", "r²SCAN+rVV10 relaxations from both sides of the highest top, in VASP, 5 runs (115 atoms): 1,625 to 3,678 s each on 16 vCPUs (AMD EPYC, Intel Xeon).", "single points in r²SCAN+rVV10, in VASP, 10 runs (113 atoms): 211 to 398 s each on 16 vCPUs (AMD EPYC, Intel Xeon).", "r²SCAN+rVV10 vibrations of the gas in the held film, in VASP, 10 runs (115 atoms): 686 to 1,110 s each on 16 vCPUs (AMD EPYC, Intel Xeon)."]}